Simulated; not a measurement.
{"formula": "MgHgZn2Se4", "space_group": "I-42m", "property": "point defect", "of": {"defect": "F on Se's site"}, "method": {"name": "HSE06 supercell at one k-point, with the atoms held where r²SCAN+rVV10 left them after a search in PBEsol, and corrected for its size", "program": "VASP 6.6.1, with our DFT code for the band gap and the permittivities, and pydefect 0.10.1 for the correction"}, "notes": ["Charges from +1 to −3 were calculated, in a supercell of 48 atoms whose images lie 10.9 Å apart. There, at one mean-value k-point, away from Γ, VASP relaxed 18 defect structures with PBEsol, and then, with r²SCAN+rVV10, the best at each charge that the defect held. A relaxation stops, often at its first step in the second functional, once it is predicted to gain under 4 meV more in the first or 8 meV in the second, and that gain is counted. One that runs out of steps may have up to 50 meV left. The size correction (after Kumagai and Oba) uses a static permittivity of 10.7 to 10.8 by axis.", "Only the nearest neighbours are listed, so longer bonds may be left out.", "The remaining notes are on the crystal's structure and ground state.", "The gap in r²SCAN+rVV10 is typically 20 to 30% too narrow, by our tests.", "With spin–orbit coupling a gap in r²SCAN+rVV10 is usually too narrow, so it needn't be nearer the real one than the gap without."], "values": {"host_band_gap_eV": 1.98, "stable_charges": [1, -1], "transition_levels": [{"charges": "+1/-1", "above_valence_band_eV": 1.63, "below_conduction_band_eV": 0.34}]}, "structure": {"cell": {"a": 5.789, "c": 11.845}, "sites": [["Mg", "2a", 0, 0, 0], ["Hg", "2b", 0, 0, 0.5], ["Zn", "4d", 0, 0.5, 0.25], ["Se", "8i", 0.2421, 0.2421, 0.1352]], "relaxed_in": "r²SCAN+rVV10", "starting_structure": "a calculated one from the Alexandria database"}, "ground_state": {"method": "r²SCAN+rVV10", "program": "our DFT code", "energy_above_hull_meV_per_atom": 29, "magnetic_order": "none"}, "notes_on_the_results": {"notes": ["VASP then ran HSE06 on four of the defect's structures and on the perfect cell, with the atoms held. Those are the states that were stable in r²SCAN or might become so, and the hybrid hasn't tested any other charge. The valence-band top is the perfect cell's highest level, moved by r²SCAN's step from its k-point to the true top, and the gap of 2.0 eV is HSE06's by our DFT code. These values leave out spin–orbit coupling, which narrows the ground state's gap by 0.11 eV.", "As the Fermi level rises through the gap, the defect's charge goes from +1 to −1. (+1/−1) lies 1.63 eV above the valence-band top and 0.34 eV below the conduction-band bottom. It takes more than one electron at once (negative U), and there the charge 0 lies 0.33 eV higher by a hydrogen-like estimate.", "Counting from the valence-band top, the study from r²SCAN+rVV10's energies, in the same gap, has (+1/−1) at 1.37 eV.", "At a charge of +1, it has 1 Mg at 1.89 Å and 1 Zn at 2.04 Å, where Se had 2 Zn at 2.46 Å, 1 Mg at 2.55 Å and 1 Hg at 2.65 Å (of which 1 Hg is now 3.41 Å away and 1 Zn is now 3.76 Å away), and lies 0.8 Å off the site. At a charge of −1, it has 1 Mg at 1.88 Å, 1 Zn at 2.00 Å and 1 Hg at 2.83 Å, where Se had 2 Zn at 2.46 Å, 1 Mg at 2.55 Å and 1 Hg at 2.65 Å (of which 1 Zn is now 3.72 Å away), and lies 1.4 Å off the site, and one Hg atom has moved 1.4 Å towards the defect's site."], "on_the_method": {"known_error": "Twenty donors' levels were 0.13 eV from measured ones on average, but the eight deeper than 0.1 eV were 0.3 off and the worst 1.2."}}, "run_times": {"this_property": ["Our DFT code, r²SCAN single point, 2 runs (8 atoms): 5 s (75 k-points) and 17 s (200 k-points) on 4 vCPUs (AMD EPYC).", "Our DFT code, r²SCAN single point with band energies, 2 runs (8 atoms, 75 k-points): 11 s (bands at 3 k-points) and 13 s (bands at 49 k-points) on 4 vCPUs (AMD EPYC).", "Our DFT code, HSE06 single point (8 atoms, 75 k-points): 39 s on 16 vCPUs (AMD EPYC).", "Our DFT code, r²SCAN single point with band energies (8 atoms, 5×5×5 k-mesh, bands at 4 k-points): 11 s on 4 vCPUs (AMD EPYC).", "Our DFT code, r²SCAN DFPT Γ-point phonons, permittivity and Born charges with their ground state (8 atoms, 147 k-points, further k-points of its own for the field's response): 54 s on 16 vCPUs (AMD EPYC).", "pydefect, finite-size charge corrections, 24 runs: 2 to 4 s each on 4 vCPUs (AMD EPYC), summing to 78 s.", "Its runs, timed or not, include those on the perfect crystal, and the semilocal search for the defect's structures."]}}